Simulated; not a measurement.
{"formula": "Y2Rh5Al2Sn", "space_group": "P4/mbm", "property": "optical response and colour of a metal", "method": {"name": "r²SCAN", "program": "dft", "known_error": "In our tests on 21 metals, its reflectance near 633 nm missed the measured one by 4 percentage points in the median, but by 19 to 28 in copper, TiN and AuAl₂, and in an earlier test by 38 in VN."}, "notes": ["The spectrum is that of independent particles, without local fields or spin–orbit coupling. The free electrons' damping isn't calculated, but taken as 0.1 eV. The transitions between bands are smeared by 0.1 eV, and their lifetimes, which would smooth peaks and dips, are left out.", "A reflectance is a flat surface's at normal incidence, and the colour is that of its mirror reflection in daylight. They and ε are means over polarisations. The film is free-standing and has that mean ε, and the sunlight is AM1.5G. The sphere is far smaller than the wavelength, and a value for a range is a mean over photon energy.", "The lowest plasmon is taken as the first energy at which ε₁ rises through zero with an ε₂ under 2, or under 5 if that zero is sharp. The strongest peak of energy loss can lie far higher. Over 8 eV ε₁ often grazes zero, so the plasmon can be many eV wide, and another zero could have counted. Its energy hasn't been tested against measurement."], "values": {"unscreened_plasma_energy_of_free_electrons_eV": 2.72, "least_unscreened_plasma_energy_over_polarisations_eV": 1.39, "polarisation_of_plasmon_and_onset": "along c", "lowest_plasmon_eV": 13.36, "interband_onset_eV": null, "reflectance_percent": {"450 nm": 41, "550 nm": 56, "633 nm": 59, "650 nm": 59}, "permittivity_at_633_nm": {"ε1": -2.3, "ε2": 20}, "interband_ε2": {"0.5 eV": 50, "0.75 eV": 42, "1 eV": 50, "1.25 eV": 32, "1.5 eV": 27, "2 eV": 19, "3 eV": 9.3, "5 eV": 11}, "plasmonic_quality_−ε1/ε2_at_633_nm": 0.11, "colour_CIELAB": {"L*": 79, "a*": -1, "b*": 13, "C*": 13}, "sunlight_absorbed_by_an_opaque_piece_percent": 43, "daylight_through_a_10_nm_film_percent": 28, "width_of_hyperbolic_range_eV": 0.0, "absorption_of_a_small_sphere_in_water_um2_per_um3": {"400 to 700 nm": 20, "700 to 1350 nm": 4.2}, "mean_interband_ε2_from_800_to_2500_nm": 40}, "structure": {"cell": {"a": 9.859, "c": 3.497}, "sites": [["Y", "4g", 0.1758, 0.6758, 0], ["Rh", "2c", 0, 0.5, 0.5], ["Rh", "8j", 0.0684, 0.2094, 0.5], ["Al", "4g", 0.3785, 0.8785, 0], ["Sn", "2a", 0, 0, 0]], "relaxed_in": "r²SCAN", "starting_structure": "a calculated one from the Alexandria database"}, "ground_state": {"method": "r²SCAN", "program": "dft", "energy_above_hull_meV_per_atom": 65, "magnetic_order": "none"}, "notes_on_the_results": {"notes": ["The free electrons' plasma energy is 2.72 eV (1.4 across c and 4.3 along c). The plasmon is given for light polarised along c, where the crystal conducts best. That polarisation's ε₁ first rises through zero at 0.70 eV, but with an ε₂ of 46 that is too damped to count as a plasmon. The lowest zero that is sharp, or has little loss, is the plasmon at 13.36 eV.", "Up to 8 eV, the mean ε₂ of the transitions between bands has a local peak of 12 at 4.8 eV. For light polarised along c, the ε₂ of the transitions between bands is already over 1 at 0.3 eV, the lowest energy that is looked at, so no onset is given. A clear window, in which it stays under 1 just above the plasmon, is looked for only where the plasmon lies under 5 eV.", "At 633 nm, by axis, ε is 2.0 + 23i across c and −11 + 14i along c. Depending on the polarisation, it reflects 54% across c and 67% along c, a contrast of 13 points.", "Between 0.5 and 5 eV, a small sphere of it in water absorbs with its most prominent peak at 2.76 eV, where its cross-section for each volume is 29 μm² per μm³ and ε is −0.60 + 7.2i for the polarisation that absorbs most. By 5 eV that cross-section has risen further, to 46. The sphere's plasmon needs ε₁ near −3.5 and a small ε₂.", "From 0.99 eV to 2.08 eV, ε₁ is negative for one polarisation and positive for another, and that is the widest of several such stretches. But to count as hyperbolic it has to be larger in size than ε₂ in both, and no such range is 0.05 eV wide. Within that stretch it comes nearest at 1.44 eV, where ε is 7.4 + 25i across c and −20 + 33i along c."]}, "run_times": {"this_property": ["r²SCAN single point with independent-particle optics (20 atoms, 224 k-points, 112-point k-mesh for the optics, 301 bands, k·p interpolation between the k-points): 6.5 min on 4 vCPUs (Intel Xeon)."]}}